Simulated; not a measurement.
{"formula": "Cd3TeS2", "space_group": "Fdd2", "property": "point defect", "of": {"defect": "interstitial H"}, "method": {"name": "HSE06 supercell at one k-point, with the atoms held where r²SCAN+rVV10 left them after a search in PBEsol, and corrected for its size", "program": "VASP 6.6.1, with our DFT code for the band gap and the permittivities, and pydefect 0.10.1 for the correction", "known_error": "Hydrogen's levels were 0.09 eV from measured ones on average in eight semiconductors."}, "notes": ["Charges from +1 to −1 were calculated, in a supercell of 72 atoms whose images lie 12.1 Å apart. There, at one mean-value k-point, away from Γ, VASP relaxed twelve defect structures with PBEsol, and then, with r²SCAN+rVV10, the best at each charge that the defect held. A relaxation stops, often at its first step in the second functional, once it is predicted to gain under 4 meV more in the first or 8 meV in the second, and that gain is counted. One that runs out of steps may have up to 50 meV left. The size correction (after Kumagai and Oba) uses a static permittivity of 9.8 to 9.9 by axis.", "Only its likeliest places were calculated, so a lower one may have been missed. Only the nearest neighbours are listed, so longer bonds may be left out.", "The remaining notes are on the crystal's structure and ground state.", "Without spin–orbit coupling, a narrow gap in r²SCAN+rVV10 of a compound of Sb, Te, Hg or Tl can be too wide as well as too narrow."], "caution": "Some of these results are doubtful; see the notes after them.", "values": {"host_band_gap_eV": 1.67, "stable_charges": [1, -1], "further_charges_may_be_stable": true, "transition_levels": [{"charges": "+1/-1", "above_valence_band_eV": 1.63, "below_conduction_band_eV": 0.04}]}, "structure": {"cell": {"a": 8.579, "b": 25.74, "c": 12.114}, "sites": [["Cd", "16b", 0.0005, 0.2406, 0], ["Cd", "16b", 0.0184, 0.4186, 0.5164], ["Cd", "16b", 0.0182, 0.0783, 0.511], ["Te", "16b", 0.0017, 0.3295, 0.1331], ["S", "8a", 0, 0, 0.1355], ["S", "8a", 0, 0, 0.6361], ["S", "16b", 0.0006, 0.164, 0.1334]], "relaxed_in": "r²SCAN+rVV10", "starting_structure": "a calculated one from the Alexandria database"}, "ground_state": {"method": "r²SCAN+rVV10", "program": "our DFT code", "energy_above_hull_meV_per_atom": 23, "magnetic_order": "none"}, "notes_on_the_results": {"notes": ["VASP then ran HSE06 on three of the defect's structures and on the perfect cell, with the atoms held. Those are the states that were stable in r²SCAN or might become so, and the hybrid hasn't tested any other charge. The valence-band top is the perfect cell's highest level, moved by r²SCAN's step from its k-point to the true top, and the gap of 1.7 eV is HSE06's by our DFT code. These values leave out spin–orbit coupling, which narrows the ground state's gap by 0.10 eV.", "As the Fermi level rises through the gap, the defect's charge goes from +1 to −1. (+1/−1) lies 1.63 eV above the valence-band top and 0.04 eV below the conduction-band bottom. It takes more than one electron at once, but there the charge 0 lies 0.02 eV higher by a hydrogen-like estimate, so near that a negative U isn't shown.", "Counting from the valence-band top, the study from r²SCAN+rVV10's energies, in the same gap, has (+1/−1) at 1.46 eV.", "At a charge of +1, it has 1 S at 1.35 Å, and one Cd atom has moved 0.8 Å away from it. At a charge of −1, it has 2 Cd at 1.83 to 2.19 Å.", "The level (+1/−1) lies so near the conduction-band bottom that the charge −1 may not be stable."]}, "run_times": {"this_property": ["Our DFT code, r²SCAN single point (24 atoms, 15 k-points): 34 s on 4 vCPUs (AMD EPYC).", "Our DFT code, r²SCAN single point (24 atoms, 75 k-points): 25 s on 16 vCPUs (AMD EPYC).", "Our DFT code, r²SCAN single point with band energies (24 atoms, 15 k-points, bands at 33 k-points): 31 s on 16 vCPUs (AMD EPYC).", "Our DFT code, r²SCAN single point with band energies (24 atoms, 15 k-points, bands at 4 k-points): 37 s on 4 vCPUs (AMD EPYC).", "Our DFT code, HSE06 single point (24 atoms, 32 k-points): 5.4 min on 32 vCPUs (AMD EPYC).", "Our DFT code, r²SCAN single point with band energies (24 atoms, 32 k-points, bands at 4 k-points): 42 s on 4 vCPUs (AMD EPYC).", "Our DFT code, r²SCAN DFPT Γ-point phonons, permittivity and Born charges with their ground state (24 atoms, 48 k-points, further k-points of its own for the field's response): 7.0 min on 16 vCPUs (AMD EPYC).", "pydefect, finite-size charge corrections, 17 runs: 2 to 4 s each on 4 vCPUs, summing to 40 s.", "Its runs, timed or not, include those on the perfect crystal, and the semilocal search for the defect's structures."]}}